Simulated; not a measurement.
{"formula": "CaMg30TiO32", "space_group": "P4/mmm", "property": "electric field gradients and quadrupole couplings", "method": {"name": "r²SCAN+U (U = 1.4 eV on Ti)", "program": "dft", "known_error": "In our tests on 74 crystals, none a known magnet or with a U, 83 quadrupole couplings lay typically 10% from the measured ones, but small ones can be far off, and in four salts with nearly degenerate d orbitals Fe's Mössbauer splittings were mostly 1.6 to 3 times too large."}, "notes": ["The gradients are for atoms at rest. Vzz is the tensor's principal value of largest size. A coupling is the size of eQVzz/h, for the isotope's tabulated quadrupole moment Q (Stone, IAEA, INDC(NDS)-0833, 2021). A site's number counts its element's sites in the structure's order.", "The gradients are those of the magnetic state, whose order, uneven filling of the orbitals or slight distortion can give a site a gradient or an asymmetry that the structure's symmetry forbids. Where it makes a site's atoms differ, the largest is given. An NQR line leaves out the hyperfine field of that order, which would split it.", "The remaining notes are on the crystal's structure and ground state.", "In our tests on oxides, the gap in r²SCAN with a U missed measured ones by 0.5 eV on average, and was about as often too wide as too narrow.", "r²SCAN+U can choose the wrong magnetic order, or give one to a crystal that really has none."], "caution": "Some of these results are doubtful; see the notes after them.", "values": {"sites": {"Ca": {"Vzz_1e21_V_per_m2": 0.195, "asymmetry": 0.0, "isotope": "43Ca", "quadrupole_coupling_size_MHz": 0.193, "highest_NQR_line_MHz": 0.041}, "Mg1": {"Vzz_1e21_V_per_m2": -1.71, "asymmetry": 0.0, "isotope": "25Mg", "quadrupole_coupling_size_MHz": 8.24, "highest_NQR_line_MHz": 2.47}, "Mg2": {"Vzz_1e21_V_per_m2": -1.25, "asymmetry": 0.0, "isotope": "25Mg", "quadrupole_coupling_size_MHz": 6.03, "highest_NQR_line_MHz": 1.81}, "Mg3": {"Vzz_1e21_V_per_m2": -0.072, "asymmetry": 0.93, "isotope": "25Mg", "quadrupole_coupling_size_MHz": 0.348, "highest_NQR_line_MHz": 0.093}, "Mg4": {"Vzz_1e21_V_per_m2": -1.6, "asymmetry": 0.45, "isotope": "25Mg", "quadrupole_coupling_size_MHz": 7.68, "highest_NQR_line_MHz": 2.22}, "Mg5": {"Vzz_1e21_V_per_m2": 0.29, "asymmetry": 0.64, "isotope": "25Mg", "quadrupole_coupling_size_MHz": 1.38, "highest_NQR_line_MHz": 0.388}, "Mg6": {"Vzz_1e21_V_per_m2": 0.151, "asymmetry": 0.55, "isotope": "25Mg", "quadrupole_coupling_size_MHz": 0.728, "highest_NQR_line_MHz": 0.207}, "Mg7": {"Vzz_1e21_V_per_m2": 0.185, "asymmetry": 0.92, "isotope": "25Mg", "quadrupole_coupling_size_MHz": 0.888, "highest_NQR_line_MHz": 0.238}, "Mg8": {"Vzz_1e21_V_per_m2": 0.107, "asymmetry": 0.98, "isotope": "25Mg", "quadrupole_coupling_size_MHz": 0.517, "highest_NQR_line_MHz": 0.137}, "Ti": {"Vzz_1e21_V_per_m2": -6.24, "asymmetry": 0.0, "Vzz_axis": "along c (towards a neighbouring O)", "isotope": "49Ti", "quadrupole_coupling_size_MHz": 37.3, "highest_NQR_line_MHz": 7.99}, "O1": {"Vzz_1e21_V_per_m2": -2.55, "asymmetry": 0.0, "isotope": "17O", "quadrupole_coupling_size_MHz": 1.58, "highest_NQR_line_MHz": 0.473}, "O2": {"Vzz_1e21_V_per_m2": 0.095, "asymmetry": 0.0, "isotope": "17O", "quadrupole_coupling_size_MHz": 0.059, "highest_NQR_line_MHz": 0.018}, "O3": {"Vzz_1e21_V_per_m2": 0.32, "asymmetry": 0.71, "isotope": "17O", "quadrupole_coupling_size_MHz": 0.2, "highest_NQR_line_MHz": 0.056}, "O4": {"Vzz_1e21_V_per_m2": -2.65, "asymmetry": 0.06, "isotope": "17O", "quadrupole_coupling_size_MHz": 1.64, "highest_NQR_line_MHz": 0.491}, "O5": {"Vzz_1e21_V_per_m2": 0.41, "asymmetry": 0.54, "isotope": "17O", "quadrupole_coupling_size_MHz": 0.251, "highest_NQR_line_MHz": 0.072}, "O6": {"Vzz_1e21_V_per_m2": 0.64, "asymmetry": 0.17, "isotope": "17O", "quadrupole_coupling_size_MHz": 0.398, "highest_NQR_line_MHz": 0.119}, "O7": {"Vzz_1e21_V_per_m2": 0.32, "asymmetry": 0.89, "isotope": "17O", "quadrupole_coupling_size_MHz": 0.199, "highest_NQR_line_MHz": 0.053}, "O8": {"Vzz_1e21_V_per_m2": -0.119, "asymmetry": 0.45, "isotope": "17O", "quadrupole_coupling_size_MHz": 0.074, "highest_NQR_line_MHz": 0.021}}}, "structure": {"cell": {"a": 8.468, "c": 8.489}, "sites": [["Ca", "1a", 0, 0, 0], ["Mg", "1b", 0, 0, 0.5], ["Mg", "1d", 0.5, 0.5, 0.5], ["Mg", "2e", 0, 0.5, 0.5], ["Mg", "2f", 0, 0.5, 0], ["Mg", "4j", 0.2509, 0.2509, 0], ["Mg", "4k", 0.2503, 0.2503, 0.5], ["Mg", "8s", 0.2532, 0, 0.2535], ["Mg", "8t", 0.2502, 0.5, 0.2517], ["Ti", "1c", 0.5, 0.5, 0], ["O", "2g", 0, 0, 0.2625], ["O", "2h", 0.5, 0.5, 0.261], ["O", "4i", 0, 0.5, 0.2527], ["O", "4l", 0.2621, 0, 0], ["O", "4m", 0.2517, 0, 0.5], ["O", "4n", 0.2469, 0.5, 0], ["O", "4o", 0.2488, 0.5, 0.5], ["O", "8r", 0.2499, 0.2499, 0.2496]], "relaxed_in": "r²SCAN+U (U = 1.4 eV on Ti)", "starting_structure": "a calculated one from the Materials Project"}, "ground_state": {"method": "r²SCAN+U", "program": "dft", "energy_above_hull_meV_per_atom": 32, "magnetic_order": "ferromagnetic", "kind_of_order_is_decided_in_this_method": false}, "notes_on_the_results": {"notes": ["Where the asymmetry is near 1, Vzz's sign and axis say little.", "The remaining notes are on the crystal's structure and ground state.", "The lowest calculated mixture of competing phases rests on the fitted energy of Ti, with which that metal's compounds are usually off by 0.1 eV for each of its atoms, and seldom by over 0.3. Alloys and other metal-rich compounds of Ti are left out in r²SCAN+U, and one of them might lower the mixture.", "The magnetic order is undecided, since the lowest states are too close to rank with confidence. The spins lie 8.5 Å or more apart and hardly couple, so they would be paramagnetic at all but the lowest temperatures.", "The electrons with a U may settle in several states, and this is the lowest that a search found in this cell."]}, "run_times": {"this_property": ["r²SCAN+U single point with electric field gradients (64 atoms, 96 k-points, spin-polarised): 2.1 min on 16 vCPUs (Intel Xeon)."]}}